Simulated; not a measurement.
{"formula": "CsMgScSe3", "space_group": "P2_1/m", "property": "electric field gradients and quadrupole couplings", "method": {"name": "r²SCAN+rVV10", "program": "dft", "known_error": "In our tests on 74 crystals, 83 quadrupole couplings of various elements lay typically 10% from the measured ones, and within 25% four times in five, though small ones can be far off."}, "notes": ["The gradients are for atoms at rest. Vzz is the tensor's principal value of largest size. A coupling is the size of eQVzz/h, for the isotope's tabulated quadrupole moment Q (Stone, IAEA, INDC(NDS)-0833, 2021). A site's number counts its element's sites in the structure's order.", "The remaining notes are on the crystal's structure and ground state.", "The gap in r²SCAN+rVV10 is typically 20 to 30% too narrow, by our tests."], "caution": "Some of these results are doubtful; see the notes after them.", "structure": {"cell": {"a": 9.248, "b": 4.095, "c": 10.254, "beta": 112.41}, "sites": [["Cs", "2e", 0.2301, 0.25, 0.251], ["Mg", "2e", 0.0862, 0.25, 0.6175], ["Sc", "2e", 0.6667, 0.25, 0.1241], ["Se", "2e", 0.1305, 0.25, 0.8731], ["Se", "2e", 0.5162, 0.25, 0.8507], ["Se", "2e", 0.7908, 0.25, 0.4442]], "relaxed_in": "r²SCAN+rVV10", "starting_structure": "a calculated one from the Open Quantum Materials Database"}, "values": {"sites": {"Cs": {"Vzz_1e21_V_per_m2": 5.56, "asymmetry": 0.98, "isotope": "133Cs", "quadrupole_coupling_size_MHz": 0.461, "highest_NQR_line_MHz": 0.088}, "Mg": {"Vzz_1e21_V_per_m2": 0.83, "asymmetry": 0.87, "isotope": "25Mg", "quadrupole_coupling_size_MHz": 4.02, "highest_NQR_line_MHz": 1.08}, "Sc": {"Vzz_1e21_V_per_m2": 1.17, "asymmetry": 0.81, "Vzz_axis": "at 14° to its shortest bond (to Se)", "isotope": "45Sc", "quadrupole_coupling_size_MHz": 6.22, "highest_NQR_line_MHz": 1.24}, "Se1": {"Vzz_1e21_V_per_m2": -4.17, "asymmetry": 0.2}, "Se2": {"Vzz_1e21_V_per_m2": 2.06, "asymmetry": 0.56}, "Se3": {"Vzz_1e21_V_per_m2": 3.81, "asymmetry": 0.8}}}, "ground_state": {"method": "r²SCAN+rVV10", "program": "dft", "energy_above_hull_meV_per_atom": 40, "magnetic_order": "none"}, "notes_on_the_results": {"notes": ["Where the asymmetry is near 1, Vzz's sign and axis say little."]}, "run_times": {"this_property": ["r²SCAN+rVV10 single point with electric field gradients (12 atoms, 120 k-points): 14 s on 16 vCPUs (Intel Xeon)."]}}